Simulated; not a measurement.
{"material": "amorphous SiO₂/largely crystalline HfO₂ with an oxide layer of W", "family": "dipole layers between amorphous silica and largely crystalline hafnia", "design": {"dopant": "W", "codopant": null, "share": 50}, "added_cations_1e14_per_cm2": {"W": 7.26}, "method": "Learned potentials made this structure. NEP89 quenched the two films, and PET-MAD relaxed them, and then, with every mass set to 25 u, melted the middle of the stack at 5000 K, held it at 3200 K for 4.5 ps, cooled it to 1400 K in 9 ps and then to 100 K, and relaxed it. r²SCAN at 500 eV (PAW, Γ point, dipole correction) then relaxed it for up to 12 steps, towards 0.12 eV/Å. Atoms tagged 0 stayed where the potentials put them, and those tagged 2 moved as one body. The undoped stacks' and crystalline oxides' values were calculated beforehand in the DFT code, with the same PAW files. A threshold shift is the vacuum step of a blank, which is the same stack with a layer of HfO₂, less this stack's.", "check_against_measurements": "This method missed its check: for six elements, differences between mean shifts were 0.32 V off, where 0.25 was allowed and predicting no change gives 0.44. That supports a large change's direction, and not its size. The other quantities are unchecked. No measured shift was compared for W.", "limits": "There is no silicon channel, gate metal or fixed charge, and the layer was put at the interface by hand. The potentials have no explicit long-range electrostatics. PET-MAD's energies favour large dipoles more than r²SCAN's do, so it probably exaggerates differences between layers. The slab's free faces can set its gap. The melt's height is fixed by an assumed volume for each oxide, which the added thickness mostly repeats.", "note": "This is one small glass. Its step scatters from glass to glass by 0.6 to 1.2 V, depending on the layer, so only the mean of many is a prediction. A state's shares are as the DFT code divides it among the atoms, and another division would give other shares.", "zero_of_the_shifts": "The blank only adds HfO₂ to HfO₂, which should shift nothing, yet its vacuum step lies 0.26 ± 0.05 V from that of the stack with no layer, for an unknown cause. So the zero of these shifts is unsure by about that much, and those from the blank were mostly more negative than the measured ones. This layer's mean shift is negative from the blank and positive from the stack with no layer, so the calculation doesn't show which way it moves a threshold.", "threshold_shift_of_all_cells_V": {"mean": -0.239, "standard_error": 0.08, "cells": 127, "mean_from_the_stack_with_no_layer": 0.022}, "r2SCAN": {"vacuum_step_hafnia_less_silica_eV": -0.299, "slab_gap_eV": 2.545, "highest_filled_state_shares": {"O": 0.95, "Si": 0.0, "Hf": 0.05, "W": 0.0}, "lowest_empty_state_shares": {"O": 0.37, "Si": 0.02, "Hf": 0.0, "W": 0.6}, "threshold_shift_V": -0.977, "largest_force_left_eV_per_angstrom": 0.105, "dopants": {"W": {"effective_coordination_number": 4.22, "oxygen_bond_angstrom": 1.826, "share_of_its_oxygens_on_Si": 0.24, "share_of_its_oxygens_on_Hf": 0.53}}, "Si_O_Si_bridges": 44, "oxygens_on_one_Si": 8, "O_O_bonds": 0}, "structure_from_the_learned_potentials": {"cell_angstrom": [10.5, 10.5, 31.0], "elements": "O O O O O O Si O Si Si Si O O O O O Si Si Si O O O O O O Si Si Si O O O Si O O O O Si O O O O Si O O O O Si Si O O Si Si O O Si O O O O O Si Si Si Si O O O Si O O O Si O O Hf O O Hf Hf Hf O O O Hf O O O O Hf O O O Hf O O Hf O O O O Hf O Hf O O Hf O O O O O O Hf Hf Hf O Hf Hf O O O Hf Hf O Hf O O O Hf O Hf O O O O O O O O Hf Hf O O Hf O W O O O O O O O O O W W O O W O O O O O O O W W O O W O O O W", "tags": "01000110010010111010110110011101111010000110111101110000110000011010101022221112112112212212212122211122122221112211111112221112121121212122221111111111111111111111111111111111", "positions_angstrom": [[2.609, 7.785, 8.34], [6.208, 7.711, 11.971], [5.663, 5.964, 8.557], [4.306, 8.141, 6.392], [8.296, 1.01, 6.229], [5.115, 10.026, 12.598], [9.149, 0.812, 12.658], [8.242, 5.737, 7.552], [5.286, 4.387, 8.491], [9.038, 3.441, 11.26], [10.488, 8.053, 6.506], [6.395, 3.799, 7.482], [3.049, 2.912, 11.385], [2.153, 3.563, 5.772], [5.394, 3.671, 9.927], [1.163, 9.504, 9.84], [3.499, 4.22, 12.19], [8.825, 5.439, 6.066], [1.264, 8.055, 9.165], [3.838, 4.085, 7.829], [4.136, 1.19, 9.754], [3.173, 5.506, 11.286], [0.274, 1.742, 6.062], [8.516, 6.364, 12.494], [6.06, 1.986, 11.922], [6.728, 1.001, 6.559], [0.624, 3.317, 6.306], [4.861, 8.414, 12.591], [7.687, 6.923, 9.884], [10.1, 0.427, 11.416], [6.477, 1.127, 8.187], [5.463, 0.416, 9.227], [2.496, 4.296, 13.49], [6.435, 10.436, 10.426], [5.1, 4.256, 12.452], [6.797, 8.0, 7.576], [0.12, 2.238, 8.815], [1.538, 8.068, 5.988], [9.853, 0.628, 8.257], [2.889, 5.972, 6.317], [6.051, 10.086, 6.135], [2.361, 6.859, 11.583], [1.535, 1.847, 9.48], [4.785, 4.361, 5.412], [2.258, 0.48, 11.586], [5.429, 4.815, 19.96], [2.769, 1.592, 10.518], [0.953, 10.046, 11.345], [9.567, 6.902, 5.768], [9.524, 2.866, 9.836], [6.328, 0.396, 11.97], [7.72, 7.361, 11.44], [9.976, 4.324, 5.736], [4.895, 9.647, 8.457], [7.15, 6.618, 8.37], [6.222, 2.207, 5.575], [8.971, 0.633, 20.547], [1.294, 7.01, 10.384], [7.487, 4.775, 5.303], [0.604, 3.731, 7.861], [3.409, 4.463, 6.295], [5.507, 8.925, 7.138], [6.265, 3.812, 5.861], [6.076, 3.506, 11.385], [3.496, 8.013, 11.763], [0.049, 7.833, 8.158], [8.826, 2.364, 12.411], [2.859, 7.511, 6.757], [7.573, 4.129, 11.179], [9.984, 9.557, 6.157], [7.702, 0.095, 12.761], [9.77, 0.587, 6.65], [8.906, 3.57, 23.683], [1.913, 8.821, 23.69], [7.156, 10.234, 24.168], [3.656, 1.175, 25.697], [0.225, 4.704, 21.982], [1.691, 3.108, 18.135], [1.898, 3.558, 21.557], [5.408, 2.322, 25.271], [7.293, 10.181, 18.615], [3.606, 4.848, 21.98], [3.661, 8.866, 25.648], [5.632, 8.908, 18.246], [3.49, 3.331, 16.988], [1.909, 6.099, 23.88], [7.159, 6.425, 25.692], [0.172, 10.023, 21.982], [7.158, 4.984, 24.167], [1.908, 3.571, 23.686], [1.642, 1.592, 21.306], [5.411, 3.568, 23.684], [3.657, 10.234, 24.172], [3.823, 5.956, 17.906], [8.908, 8.819, 23.686], [6.89, 5.976, 18.952], [0.159, 6.425, 25.694], [5.406, 0.847, 23.882], [7.158, 1.176, 25.693], [0.218, 2.518, 19.552], [8.967, 5.876, 21.514], [10.164, 5.814, 14.328], [8.907, 2.322, 25.268], [3.659, 3.617, 25.642], [10.411, 7.43, 21.729], [1.91, 7.57, 25.272], [1.908, 0.849, 23.882], [0.157, 1.177, 25.695], [3.66, 6.423, 25.693], [3.756, 10.001, 22.078], [7.29, 7.688, 17.842], [0.235, 7.875, 17.398], [0.158, 10.236, 24.171], [3.658, 4.984, 24.166], [8.793, 9.078, 21.538], [0.393, 2.309, 16.772], [3.526, 0.775, 20.347], [3.69, 5.966, 20.184], [7.224, 4.858, 22.1], [3.536, 7.476, 21.555], [3.987, 2.411, 21.377], [5.409, 7.571, 25.268], [1.908, 2.322, 25.27], [0.157, 8.867, 25.646], [5.343, 8.666, 21.572], [1.31, 5.329, 17.398], [4.957, 9.805, 19.925], [8.908, 0.846, 23.88], [1.659, 8.46, 21.561], [5.406, 8.819, 23.683], [9.051, 9.058, 17.904], [6.976, 9.912, 22.006], [5.409, 6.096, 23.878], [7.56, 7.42, 21.477], [7.155, 8.868, 25.643], [9.01, 0.102, 16.476], [7.158, 3.618, 25.644], [2.049, 7.127, 19.438], [0.155, 3.618, 25.641], [0.158, 4.986, 24.168], [8.909, 7.571, 25.271], [8.909, 6.098, 23.88], [9.263, 8.548, 19.701], [5.604, 3.607, 21.591], [8.611, 5.467, 19.634], [7.113, 1.419, 19.474], [6.351, 4.788, 17.374], [7.93, 2.516, 18.47], [3.582, 8.494, 17.635], [0.793, 8.881, 12.454], [8.921, 8.477, 11.668], [9.971, 0.682, 14.044], [10.305, 4.351, 11.839], [6.946, 2.224, 21.13], [8.273, 2.568, 15.52], [0.278, 0.76, 20.117], [9.989, 7.554, 13.028], [0.004, 0.014, 18.511], [5.391, 1.635, 19.084], [0.626, 4.58, 13.477], [5.419, 9.449, 16.296], [5.411, 7.338, 19.687], [2.874, 10.158, 15.288], [2.544, 1.503, 18.763], [4.538, 5.318, 15.234], [1.305, 6.534, 12.818], [0.178, 3.178, 14.367], [1.79, 7.018, 17.581], [4.605, 4.73, 16.828], [2.373, 4.343, 19.732], [9.513, 8.333, 14.447], [3.795, 8.797, 15.703], [2.456, 7.372, 15.846], [1.826, 9.884, 20.168], [4.525, 8.025, 14.131], [9.635, 1.571, 15.678]]}, "structure_after_r2SCAN": {"cell_angstrom": [10.5, 10.5, 31.0], "elements": "O O O O O O Si O Si Si Si O O O O O Si Si Si O O O O O O Si Si Si O O O Si O O O O Si O O O O Si O O O O Si Si O O Si Si O O Si O O O O O Si Si Si Si O O O Si O O O Si O O Hf O O Hf Hf Hf O O O Hf O O O O Hf O O O Hf O O Hf O O O O Hf O Hf O O Hf O O O O O O Hf Hf Hf O Hf Hf O O O Hf Hf O Hf O O O Hf O Hf O O O O O O O O Hf Hf O O Hf O W O O O O O O O O O W W O O W O O O O O O O W W O O W O O O W", "tags": "01000110010010111010110110011101111010000110111101110000110000011010101022221112112112212212212122211122122221112211111112221112121121212122221111111111111111111111111111111111", "positions_angstrom": [[2.609, 7.785, 8.34], [6.284, 7.697, 11.909], [5.663, 5.964, 8.557], [4.306, 8.141, 6.392], [8.296, 1.01, 6.229], [5.176, 9.957, 12.634], [9.192, 0.788, 12.725], [8.242, 5.737, 7.552], [5.286, 4.387, 8.491], [9.091, 3.4, 11.329], [10.488, 8.053, 6.506], [6.395, 3.799, 7.482], [3.062, 2.903, 11.371], [2.153, 3.563, 5.772], [5.436, 3.666, 9.921], [1.152, 9.491, 9.846], [3.535, 4.198, 12.19], [8.825, 5.439, 6.066], [1.264, 8.043, 9.177], [3.838, 4.085, 7.829], [4.162, 1.191, 9.752], [3.211, 5.48, 11.276], [0.274, 1.742, 6.062], [8.576, 6.345, 12.472], [6.09, 1.946, 11.914], [6.728, 1.001, 6.559], [0.624, 3.317, 6.306], [4.936, 8.341, 12.581], [7.738, 6.89, 9.86], [10.14, 0.43, 11.47], [6.477, 1.127, 8.187], [5.48, 0.404, 9.237], [2.565, 4.271, 13.505], [6.447, 10.41, 10.431], [5.134, 4.22, 12.445], [6.797, 8.0, 7.576], [0.139, 2.232, 8.828], [1.538, 8.068, 5.988], [9.853, 0.628, 8.257], [2.889, 5.972, 6.317], [6.051, 10.086, 6.135], [2.413, 6.839, 11.587], [1.572, 1.829, 9.446], [4.785, 4.361, 5.412], [2.288, 0.464, 11.568], [5.791, 4.3, 20.147], [2.79, 1.584, 10.508], [0.976, 10.032, 11.359], [9.567, 6.902, 5.768], [9.578, 2.837, 9.894], [6.362, 0.353, 11.987], [7.797, 7.344, 11.412], [9.976, 4.324, 5.736], [4.895, 9.647, 8.457], [7.15, 6.618, 8.37], [6.222, 2.207, 5.575], [9.31, 0.018, 20.689], [1.328, 6.997, 10.394], [7.487, 4.775, 5.303], [0.604, 3.731, 7.861], [3.409, 4.463, 6.295], [5.507, 8.925, 7.138], [6.265, 3.812, 5.861], [6.113, 3.472, 11.385], [3.556, 7.988, 11.751], [0.049, 7.833, 8.158], [8.868, 2.343, 12.501], [2.859, 7.511, 6.757], [7.621, 4.075, 11.205], [9.984, 9.557, 6.157], [7.744, 0.065, 12.771], [9.77, 0.587, 6.65], [9.247, 2.876, 23.776], [2.254, 8.127, 23.783], [7.498, 9.541, 24.262], [3.998, 0.481, 25.791], [0.616, 4.002, 22.088], [2.06, 2.601, 18.218], [2.286, 2.881, 21.65], [5.749, 1.628, 25.364], [7.62, 9.59, 18.749], [3.958, 4.206, 22.092], [4.003, 8.172, 25.742], [5.969, 8.298, 18.368], [3.867, 2.896, 17.133], [2.25, 5.405, 23.974], [7.5, 5.732, 25.786], [0.5, 9.327, 22.081], [7.499, 4.291, 24.26], [2.25, 2.877, 23.779], [1.971, 0.919, 21.413], [5.752, 2.874, 23.778], [3.999, 9.54, 24.265], [4.159, 5.485, 18.081], [9.249, 8.125, 23.78], [7.367, 5.511, 19.338], [0.501, 5.732, 25.788], [5.748, 0.154, 23.976], [7.5, 0.482, 25.786], [0.605, 1.95, 19.69], [9.412, 5.06, 21.598], [10.201, 5.818, 14.319], [9.248, 1.629, 25.362], [4.001, 2.923, 25.736], [10.733, 6.729, 21.817], [2.252, 6.876, 25.366], [2.25, 0.155, 23.975], [0.499, 0.483, 25.789], [4.001, 5.73, 25.787], [4.044, 9.401, 22.146], [7.695, 7.143, 18.079], [0.609, 7.406, 17.474], [0.499, 9.542, 24.264], [4.0, 4.291, 24.26], [9.157, 8.331, 21.601], [0.693, 1.895, 16.823], [3.804, 0.196, 20.388], [4.024, 5.368, 20.32], [7.585, 4.187, 22.186], [3.826, 6.852, 21.702], [4.284, 1.809, 21.438], [5.75, 6.877, 25.362], [2.25, 1.628, 25.364], [0.499, 8.173, 25.74], [5.54, 8.123, 21.651], [1.691, 4.861, 17.509], [5.267, 9.288, 19.977], [9.249, 0.152, 23.974], [1.945, 7.822, 21.599], [5.748, 8.126, 23.777], [9.401, 8.548, 18.001], [7.326, 9.115, 22.063], [5.75, 5.403, 23.972], [8.029, 6.619, 21.177], [7.497, 8.174, 25.736], [9.27, -0.348, 16.571], [7.5, 2.925, 25.738], [2.341, 6.59, 19.592], [0.496, 2.924, 25.735], [0.499, 4.292, 24.261], [9.25, 6.877, 25.365], [9.25, 5.404, 23.974], [9.817, 8.06, 19.762], [5.929, 2.989, 21.698], [9.071, 4.672, 19.733], [7.428, 0.81, 19.639], [6.707, 4.379, 17.665], [8.335, 1.904, 18.708], [3.835, 7.963, 17.759], [0.854, 8.858, 12.46], [9.01, 8.439, 11.623], [10.028, 0.604, 14.095], [10.366, 4.292, 11.918], [7.221, 1.524, 21.332], [8.448, 2.207, 15.89], [0.58, 0.172, 20.195], [10.061, 7.511, 13.018], [0.323, -0.428, 18.534], [5.75, 1.134, 19.173], [0.689, 4.539, 13.559], [5.729, 8.785, 16.411], [5.689, 6.826, 19.854], [3.166, 9.715, 15.536], [2.906, 0.986, 18.806], [5.004, 4.938, 15.444], [1.377, 6.518, 12.836], [0.247, 3.182, 14.495], [2.16, 6.549, 17.722], [5.017, 4.291, 17.026], [2.71, 3.778, 19.842], [9.563, 8.309, 14.415], [4.05, 8.297, 15.804], [2.787, 6.861, 15.913], [2.114, 9.298, 20.207], [4.679, 7.79, 14.079], [9.809, 1.197, 15.871]]}, "run_times": ["melt and quench of 2 cells with the learned potential PET-MAD, 64 runs (176 atoms): 2,266 to 5,828 s each on 4 vCPUs (AMD EPYC, Intel Xeon).", "r²SCAN relaxation, 126 runs (176 atoms): 113 to 816 s each on 16 vCPUs (AMD EPYC, Intel Xeon).", "HSE06 single point, 4 runs (176 atoms): 574 to 992 s each on 16 vCPUs (AMD EPYC, Intel Xeon).", "r²SCAN relaxation (176 atoms): 554 s on 16 vCPUs (AMD EPYC)."]}